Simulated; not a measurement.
{"formula": "CuZnSi2O6", "space_group": "C2/c", "property": "orbital make-up of the electronic states", "method": {"name": "r²SCAN+U (U = 3 eV on Cu), with Löwdin's projections of the states", "program": "our DFT code", "known_error": "In our tests on eleven compounds of Cr to Ni, VASP's U, which acts on other orbitals than our DFT code's, gave the d states 1 to 9 points more of the valence edge, in one made the lowest empty state another band's, and moved the d states' centre up by up to 0.4 eV and the anion's p down by up to 0.6 in the five where those were compared, while another choice of orbitals often changes a share by 10 to 60% of itself."}, "notes": ["Our DFT code projects the states on free atoms' orbitals, made orthogonal by Löwdin's method, and our own script averages over energy, so counts and shares are approximate.", "A shell's centre is the mean energy of the middle 80% of its filled states, over all its element's atoms, and its marks are the means around their 10% and 90% points. Its count includes its share of the bonds, so a formally empty shell has one too.", "What a shell has below the lowest energy that is counted, as in the 2s bands of N, O and F, is left out, so its count can be short.", "In our tests against measurement (in arXiv:1505.05245 and arXiv:2007.11150), r²SCAN put the d states of Zn and Cd 1.6 to 3.2 eV too high.", "Energies are from the valence-band top, and states are counted down to −12 eV, or −17 for Zn 3d. A shell may have gaps between its marks, so its centre is a mean and needn't be a level. Weight in a distant band can pull a mark far out, and the centre too.", "The U lowers the filled states of the shell that it acts on and raises the empty ones, so these figures depend on its size.", "The shares of the highest filled and the lowest empty state are means over any states that are degenerate with them. Those within 0.3 eV can differ, since a flatter band nearby can outweigh that state.", "The rest of the states lies in shells that aren't named, such as most elements' outer s, or in no orbital, as between the atoms. Most metals' empty p shells aren't projected on, so their neighbours' counts and shares take in part of that weight.", "The remaining notes are on the crystal's structure and ground state.", "In our tests on ten oxides and oxychlorides of divalent Cu, the gap in r²SCAN with a U missed measured ones by 0.4 eV on average, and was from 1.0 too narrow to 0.4 too wide.", "r²SCAN+U can choose the wrong magnetic order, or give one to a crystal that really has none."], "caution": "The crystal's structure or ground state is in some doubt; see the notes after the results.", "values": {"filled_shells": {"Cu 3d": {"electrons_per_atom": 9.2, "centre_eV": -3.15, "lower_mark_eV": -5.4, "upper_mark_eV": -1.1}, "Zn 3d": {"electrons_per_atom": 9.9, "centre_eV": -4.23, "lower_mark_eV": -5.5, "upper_mark_eV": -2.0}, "Si 3p": {"electrons_per_atom": 0.9, "centre_eV": -4.8, "lower_mark_eV": -6.9, "upper_mark_eV": -1.9}, "O 2p": {"electrons_per_atom": 5.2, "centre_eV": -3.07, "lower_mark_eV": -6.5, "upper_mark_eV": -0.7}}, "shares_within_0.3_eV_of_the_valence_band_top_percent": {"O 2p": 68, "Cu 3d": 26, "Zn 3d": 3, "Si 3p": 1, "the rest": 3}, "shares_within_0.3_eV_of_the_conduction_band_bottom_percent": {"Cu 3d": 72, "O 2p": 21, "Si 3p": 1, "the rest": 6}, "shares_of_the_highest_filled_state_percent": {"O 2p": 65, "Cu 3d": 30, "Zn 3d": 2, "Si 3p": 1, "the rest": 2}, "shares_of_the_lowest_empty_state_percent": {"Cu 3d": 72, "O 2p": 19, "Si 3p": 1, "the rest": 7}}, "structure": {"cell": {"a": 9.839, "b": 9.277, "c": 5.236, "beta": 112.2}, "sites": [["Cu", "4e", 0, 0.103, 0.25], ["Zn", "4e", 0, 0.7631, 0.25], ["Si", "8f", 0.1992, 0.4141, 0.2417], ["O", "8f", 0.1208, 0.0899, 0.634], ["O", "8f", 0.1229, 0.2615, 0.1273], ["O", "8f", 0.148, 0.4714, 0.4854]], "relaxed_in": "r²SCAN+U (U = 3 eV on Cu)", "starting_structure": "a calculated one from the Materials Project"}, "ground_state": {"method": "r²SCAN+U", "program": "our DFT code", "energy_above_hull_meV_per_atom": 39, "magnetic_order": "antiferromagnetic"}, "notes_on_the_results": {"notes": ["The remaining notes are on the crystal's structure and ground state.", "The electrons with a U may settle in several states, and this is the lowest that a search found in this cell."]}, "run_times": {"this_property": ["Our DFT code, r²SCAN+U single point with density of states (20 atoms, 80 k-points, 972-point k-mesh for the density of states, spin-polarised): 2.2 min on 16 vCPUs (AMD EPYC)."]}}